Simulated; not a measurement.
{"formula": "Te", "space_group": "P3_121", "property": "point defect", "of": {"defect": "I on Te's site"}, "method": {"name": "r²SCAN+rVV10 supercell at one k-point, searched from several starting structures in PBEsol, corrected for its size, and set against HSE06's band edges, with the energies of the states that are stable or nearly so from a larger supercell of 117 atoms", "program": "VASP 6.6.1, with our DFT code for the band edges and the permittivity, and pydefect 0.10.1 for the correction", "known_error": "Twenty donors' levels were 0.15 eV from measured ones on average, but the seven deeper than 0.1 eV were 0.4 off and the worst 1.4; formation energies were 0.5 eV off for Schottky and Frenkel pairs, nearly all in halides, and a like calculation of neutral oxygen vacancies was 0.8 eV off; those tests had no larger supercell."}, "notes": ["I₂ is taken as no richer than at 1000 K and 1 bar, and all else is at 0 K.", "A DX centre isn't ruled out, since the search has missed that deep state of charge −1 in other such donors. Only the nearest neighbours are listed, so longer bonds may be left out.", "The remaining notes are on the crystal's structure and ground state.", "The ground state's two gaps alone don't show whether spin–orbit coupling has inverted the bands.", "With spin–orbit coupling a gap in r²SCAN+rVV10 is usually too narrow, unless the bands are inverted, so it needn't be nearer the real one than the gap without."], "caution": "Some of these results are doubtful; see the notes after them.", "structure": {"cell": {"a": 4.466, "c": 5.949}, "sites": [["Te", "3a", 0.2649, 0, "1/3"]], "relaxed_in": "r²SCAN+rVV10", "starting_structure": "a measured one from the Crystallography Open Database"}, "values": {"host_band_gap_eV": 0.6, "stable_charges": [1, 0], "further_charges_may_be_stable": true, "transition_levels": [{"charges": "+1/0", "above_valence_band_eV": 0.6, "below_conduction_band_eV": 0.0, "kind": "shallow donor"}], "formation_energy_with_fermi_level_at_valence_band_top_eV": {"+1": 1.11, "0": 1.72, "-1": 2.61}, "formation_energy_with_fermi_level_in_mid_gap_eV": 1.42, "growth_for_these_energies": {"favours_the_defect": "most", "chemical_potentials_from_elements_at_0_K_eV": {"I": -1.06, "Te": 0.0}, "in_equilibrium_with": ["I₂ gas at 1000 K and 1 bar"]}}, "ground_state": {"method": "r²SCAN+rVV10", "program": "our DFT code", "energy_above_hull_meV_per_atom": 0, "magnetic_order": "none"}, "notes_on_the_results": {"notes": ["Charges from +1 to −1 were calculated, in a supercell of 54 atoms whose images lie 13.4 Å apart. There, at one mean-value k-point, away from Γ, VASP relaxed eleven defect structures with PBEsol, and then, with r²SCAN+rVV10, the best at each charge that the defect held. A relaxation stops, often at its first step in the second functional, once it is predicted to gain under 4 meV more in the first or 8 meV in the second, and that gain is counted. One that runs out of steps may have up to 50 meV left. The size correction (after Kumagai and Oba) uses a static permittivity of 38 to 54 by axis. Across a direct gap of only 0.34 eV that permittivity may be too large, and so the correction too small.", "Aligned by the mean electrostatic potential, HSE06's valence-band top lies 0.18 eV below r²SCAN+rVV10's, and its conduction-band bottom 0.15 eV above r²SCAN+rVV10's, whose gap is 0.28 eV with the supercell's settings. These values leave out spin–orbit coupling, which narrows the ground state's gap by 0.18 eV. Unless it is said below, a deep level stays put while those edges move, so its depth changes by that edge's shift.", "With r²SCAN+rVV10, VASP also relaxed the states that are stable or nearly so in a larger supercell, of 117 atoms whose images lie 17.2 Å apart, and corrected them likewise. That changed their energies by −0.05 eV at +1, −0.01 eV at 0 and +0.08 eV at −1. The results include those changes, while the structures and any other state's energy are the first cell's. Counting from the valence-band top, the first cell alone gave (+1/0) shallow, under 0.01 eV from the conduction-band bottom by a hydrogen-like model.", "The level (+1/0) is shallow: no deeper state of its electron was found by a search that began in PBEsol, and a hydrogen-like model with a calculated band mass of 0.11 free-electron masses binds it by under 0.01 eV. No negative state was found to be stable in the gap (though the crossing (+1/−1) lies only 0.14 eV inside the conduction band).", "At a charge of +1, it has 4 Te at 3.07 to 3.64 Å, where Te had 4 Te at 2.85 to 3.50 Å, and lies 0.3 Å off the site.", "At a charge of −1 it or the atoms near it can rearrange, but the best such structure that was found misses being stable by 0.29 eV where it comes nearest: it has 5 Te at 2.95 to 3.58 Å, where Te had 5 Te at 2.85 to 3.50 Å, and lies 0.4 Å off the site.", "The remaining notes are on the crystal's structure and ground state.", "Learned potentials relaxed some other structures of this formula and put them higher, and DFT didn't calculate them, so one may still be lower.", "In r²SCAN+rVV10, a gap as narrow as this crystal's is often half the real one, or less."]}, "run_times": {"this_property": ["Our DFT code, r²SCAN single point, 2 runs (3 atoms): 4 s (100 k-points) and 4 s (525 k-points) on 4 vCPUs.", "Our DFT code, r²SCAN single point with band energies, 5 runs (3 atoms): from 6 s (288 k-points, bands at 14 k-points) to 12 s (288 k-points, bands at 132 k-points) on 4 vCPUs, summing to 43 s.", "Our DFT code, HSE06 single point with band energies (3 atoms, 144 k-points, bands at 3 k-points): 27 s on 16 vCPUs (AMD EPYC).", "Our DFT code, r²SCAN DFPT Γ-point phonons, permittivity and Born charges with their ground state (3 atoms, 525 k-points, 972-point k-mesh for the density and further k-points of its own for the field's response): 2.9 min on 4 vCPUs (Intel Xeon Platinum 8259CL).", "pydefect, finite-size charge corrections, 12 runs: 2 to 3 s each on 4 vCPUs (AMD EPYC), summing to 27 s.", "Its runs, timed or not, include those on the perfect crystal, and any on an element, but not those behind its hull of competing phases."]}}